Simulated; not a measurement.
{"formula": "Li4Ta3NbO12", "space_group": "R3", "property": "point defect", "of": {"defect": "O vacancy", "site": ["O", "9b", 0.0469, 0.3436, 0.6066]}, "method": {"name": "DD-RSH-CAM supercell at one k-point, with the atoms held where r²SCAN left them after a search in PBEsol, and corrected for its size, with a higher spin's energy counted from its closed shell's by a second code", "program": "VASP 6.6.1, with our DFT code for the band gap and the permittivities, our DFT code for the energy of a higher spin against its closed shell, and pydefect 0.10.1 for the correction", "known_error": "Seven anion vacancies' levels were 0.2 eV from measured ones on average. None of those checks against measurement had a state whose energy was counted from its closed shell's by a second code, as one is here."}, "notes": ["The remaining notes are on the crystal's structure and ground state.", "In a wide-gap oxide of Ti, V, Nb, Ta, Mo or W, the gap in r²SCAN is typically 0 to 15% below the measured edge of absorption, by our tests."], "caution": "Some of these results are doubtful; see the notes after them.", "values": {"host_band_gap_eV": 6.34, "stable_charges": [2, 1, 0], "further_charges_may_be_stable": true, "transition_levels": [{"charges": "+2/+1", "above_valence_band_eV": 4.85, "below_conduction_band_eV": 1.49}, {"charges": "+1/0", "above_valence_band_eV": 5.02, "below_conduction_band_eV": 1.33}]}, "structure": {"cell": {"a": 5.136, "c": 27.638}, "sites": [["Li", "3a", 0, 0, 0], ["Li", "3a", 0, 0, 0.2489], ["Li", "3a", 0, 0, 0.4987], ["Li", "3a", 0, 0, 0.7482], ["Ta", "3a", 0, 0, 0.1405], ["Ta", "3a", 0, 0, 0.3905], ["Ta", "3a", 0, 0, 0.8904], ["Nb", "3a", 0, 0, 0.6402], ["O", "9b", 0.0459, 0.7025, 0.3567], ["O", "9b", 0.0469, 0.3439, 0.1067], ["O", "9b", 0.0469, 0.3436, 0.6066], ["O", "9b", 0.0471, 0.703, 0.8567]], "relaxed_in": "r²SCAN", "starting_structure": "an ordered model of a disordered alloy, made by putting other elements into a structure from the Materials Project or the Crystallography Open Database and relaxing it with the learned potential PET-OMat"}, "ground_state": {"method": "r²SCAN", "program": "our DFT code", "energy_above_hull_meV_per_atom": 1, "magnetic_order": "none"}, "notes_on_the_results": {"notes": ["Charges from +2 to 0 were calculated, in a supercell of 80 atoms whose images lie 10.3 Å apart. There, at one mean-value k-point, away from Γ, VASP relaxed eight defect structures with PBEsol, and then, with r²SCAN, the best at each charge that the defect held. A relaxation stops, often at its first step in the second functional, once it is predicted to gain under 4 meV more in the first or 8 meV in the second, and that gain is counted. One that runs out of steps may have up to 50 meV left. The size correction (after Kumagai and Oba) uses a static permittivity of 32 to 41 by axis. Of three sites it is on the one that is lowest at a charge of +2, by 0.04 and 0.16 eV in PBEsol. Its other charges were started only there, and on another site its levels may differ. Of the four sites that O has, only three were calculated.", "VASP then ran DD-RSH-CAM on three of the defect's structures and on the perfect cell, with the atoms held. Those are the states that were stable in r²SCAN or might become so, and the hybrid hasn't tested any other charge. The valence-band top is the perfect cell's highest level, moved by r²SCAN's step from its k-point to the true top, and the gap of 6.3 eV is DD-RSH-CAM's by our DFT code. These values leave out spin–orbit coupling, which narrows the ground state's gap by 0.08 eV. DD-RSH-CAM's share of exact exchange falls from 100% at short range to 21% at long range, which is the inverse of the crystal's electronic permittivity, and is half way between at 0.3 Å. Where a band edge is made of d levels whose shell isn't full, DD-RSH-CAM's gap can be far too wide: by 1 to 3 eV in the monoxides from MnO to NiO (Liu et al., 2020, J. Phys.: Condens. Matter 32, 015502). In our tests it is 0.7 eV too wide in TiO₂, whose shell is empty, and in LiCoO₂, whose cobalt has no moment, it is 6.5 eV where HSE06 gives 4.2.", "As the Fermi level rises through the gap, the defect's charge goes from +2 to +1, then 0. (+2/+1) lies 4.85 eV above the valence-band top and 1.49 eV below the conduction-band bottom. (+1/0) lies 5.02 eV above the valence-band top and 1.33 eV below the conduction-band bottom. No negative state was found to be stable in the gap.", "At a charge of +2, its nearest Nb (at first 1.90 Å away) moves about 0.4 Å outwards, its 2 nearest Li (at first 2.04 to 2.29 Å away) move about 0.25 Å outwards, and its nearest Ta (at first 2.08 Å away) moves about 0.2 Å outwards. At a charge of +1, with one unpaired electron and 74% of the atoms' spin on one Nb, its nearest Nb (at first 1.90 Å away) moves about 0.2 Å outwards, its 2 nearest Li (at first 2.04 to 2.29 Å away) move about 0.15 Å outwards, and its nearest Ta (at first 2.08 Å away) moves about 0.1 Å outwards. At a charge of 0, with two unpaired electrons and 58% of the atoms' spin on one Nb, its nearest Nb (at first 1.90 Å away) moves about 0.05 Å outwards, its 2 nearest Li (at first 2.04 to 2.29 Å away) move about 0.15 Å outwards, and its nearest Ta (at first 2.08 Å away) moves about 0.05 Å outwards.", "Where a closed shell's last filled and first empty orbitals lay close in energy and were at least partly localised, our DFT code relaxed it in r²SCAN both without spin and as a triplet. For the charge of 0, where they lay 0.85 eV apart, the triplet was then relaxed in VASP too, and there it lies 0.08 eV lower than the closed shell, and so takes its place. So the spin at 0 is unsure in r²SCAN. Our DFT code then ran DD-RSH-CAM on both spins, each held at its own structure in r²SCAN. The higher spin's energy is VASP's for the closed shell plus our DFT code's difference, and its atoms' spins are our DFT code's, by Hirshfeld's partition. In DD-RSH-CAM the triplet at 0 is 0.33 eV lower than the closed shell, and takes its place. No state with opposed spins and no net moment was sought.", "At a charge of +1, DD-RSH-CAM leaves a force of 1.5 eV/Å, net of any in the perfect cell, on an atom, so that state might gain up to some tenths of an eV by relaxing.", "No run was made at a negative charge, since the search stops where PBEsol shows no level of the defect's own for more electrons, so such a state isn't ruled out.", "Each charge's spin was chosen in PBEsol, unless a triplet was run as above, and at a k-point that splits degenerate levels, so a higher one may be the true one.", "The charge +1 is stable by only 0.08 eV, which is within this method's error, so it may not be stable at all."]}, "run_times": {"this_property": ["Our DFT code, r²SCAN DFPT permittivity and Born charges with their ground state (20 atoms, 49 k-points, 49-point k-mesh for the density and further k-points of its own for the field's response): 16 s on 16 vCPUs (AMD EPYC).", "Our DFT code, RPA@r²SCAN dielectric matrix at one q-point with its ground state (20 atoms, 4 k-points, 878 empty bands, 150 eV screening cutoff): 14 s on 16 vCPUs (AMD EPYC).", "Our DFT code, DD-RSH-CAM single point (20 atoms, 32 k-points): 37 s on 16 vCPUs (AMD EPYC).", "Our DFT code, DD-RSH-CAM's screened stand-in single point with band energies (20 atoms, 32 k-points, bands at 4 k-points): 70 s on 16 vCPUs (AMD EPYC).", "Our DFT code, r²SCAN single point (20 atoms, 49 k-points): 9 s on 4 vCPUs (AMD EPYC).", "Our DFT code, HSE06 single point with band energies (20 atoms, 32 k-points, bands at 4 k-points): 54 s on 16 vCPUs (AMD EPYC).", "Our DFT code, r²SCAN single point with band energies (20 atoms, 108 k-points, bands at 4 k-points): 15 s on 4 vCPUs (AMD EPYC).", "Our DFT code, r²SCAN DFPT Γ-point phonons, permittivity and Born charges with their ground state (20 atoms, 49 k-points, 49-point k-mesh for the density and further k-points of its own for the field's response): 32 s on 16 vCPUs (AMD EPYC).", "pydefect, finite-size charge corrections, 10 runs: 2 to 3 s each on 4 vCPUs, summing to 22 s.", "Our DFT code, r²SCAN relaxation of a supercell's atoms, to compare its spins, 2 runs (79 atoms, 1 k-point): 1.9 min (3 steps) and 6.9 min (spin-polarised, 7 steps) on 4 vCPUs (Intel Xeon).", "Our DFT code, DD-RSH-CAM single point of a supercell, to compare its spins, 2 runs (79 atoms, 1 k-point): 4.8 min and 9.8 min (spin-polarised) on 4 vCPUs (Intel Xeon).", "Its runs, timed or not, include those on the perfect crystal, and the semilocal search for the defect's structures."]}}